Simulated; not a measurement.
{"formula": "V6CrCo", "space_group": "Cmmm", "property": "magnetocrystalline anisotropy and orbital moments", "method": {"name": "r²SCAN with spin–orbit coupling, in the projected form, by second variation, summed by tetrahedra", "program": "dft", "known_error": "On 20 ferromagnetic metals in our tests, given their measured structures and orders, it had the measured easy direction for 16 and the anisotropy constant within a factor of two for 10, but another order can reverse its sign. r²SCAN has no unique form for spins that can tilt. On 60 random magnets with small cells, in the DFT code but with smearing, older PAW data and coarser k-meshes, the spin–orbit part in its multicollinear form, which we trust less, differed from the projected form's by a median of 21%, and had the other sign for 6. In the projected form, second variation came within 10% of self-consistent runs for 56 of the 58 of those that had both."}, "notes": ["The anisotropy is for 0 K, and includes the dipolar energy. We haven't tested the orbital moments against measurements.", "An element's sites are numbered as they come in the structure."], "caution": "The crystal's structure or ground state is in some doubt; see the notes after the results.", "structure": {"cell": {"a": 5.836, "b": 8.376, "c": 4.07}, "sites": [["V", "4e", 0.25, 0.25, 0], ["V", "4h", 0.244, 0, 0.5], ["V", "4j", 0, 0.2508, 0.5], ["Cr", "2a", 0, 0, 0], ["Co", "2b", 0.5, 0, 0]], "relaxed_in": "r²SCAN", "starting_structure": "a calculated one from the Alexandria database"}, "values": {"anisotropy_constant_MJ_per_m3": 0.0049, "anisotropy_energy_meV_per_magnetic_atom": 0.003, "easy_axis": "c", "hard_axis": "b", "direction_is_clear_of_the_k_point_error": true, "orbital_moments_μB": {"spins along c": {"V1": -0.005, "V2": -0.003, "Co": 0.025}, "spins along a": {"V1": -0.002, "V2": -0.004, "Co": 0.023}}}, "ground_state": {"method": "r²SCAN", "program": "dft", "energy_above_hull_meV_per_atom": null, "magnetic_order": "ferrimagnetic", "kind_of_order_is_decided_in_this_method": false}, "notes_on_the_results": {"notes": ["Spin–orbit coupling is added to the collinear state by second variation. In r²SCAN the spin moments within atomic spheres are V1 −0.07, V2 −0.15, Cr 0.03, Co 0.61 μB.", "The easiest direction is c. Spins along a cost 0.0030 meV per magnetic atom more, and along b, the hardest, 0.0040. The barrier between the first two is K = 0.0049 MJ/m³, to within about 0.0019 from the k-points and how they are summed.", "In meV per magnetic atom, the energy along a less that along c is made of +0.0050 from spin–orbit coupling in second variation with smearing, −0.0012 from removing the smearing and −0.0008 from the dipolar fields between the atoms (without a sample's shape). Half the change in each element's spin–orbit energy is V +0.0005, Cr +0.0017, Co +0.0028. That splits what two elements cause together equally between them, and would add up to the first part if second order were exact.", "Orbital moments are means over a site's atoms, projected on orthogonalised (Löwdin) atomic orbitals, in second variation, and positive where parallel to the atom's spin.", "The dipolar part is summed over the spin density of the run without spin–orbit coupling. It leaves out each atom's field on itself, taking an atom to be all the points that lie nearest to it.", "In its projected form, r²SCAN sees the spin density only along the direction that is being tested, so a tilt of the spins away from that direction has no exchange field.", "The moments in this calculation differ from the ground state's by up to 0.23 μB, so it may be in another electronic state, with another anisotropy.", "The finest k-mesh has 4,096 points. The directions' energies are summed on it by tetrahedra, which have no smearing but converge more slowly with the k-mesh. The density, the spin and orbital moments and the elements' shares have a Gaussian smearing of 0.1 eV. The PAW data and the cutoff, of 561 eV, are the defaults of the DFT code.", "The remaining notes are on the crystal's structure and ground state.", "The magnetic order is undecided, since the lowest states are too close to rank with confidence. DFT often gives a metal weak moments that the real one lacks, so this one's may not be real.", "The energy above the hull isn't given."]}, "run_times": {"this_property": ["r²SCAN single point (8 atoms, 512 k-points, spin-polarised): 1.9 min on 4 vCPUs (Intel Xeon).", "NumPy and SciPy, dipolar sum over the spin density: 7 s on 4 vCPUs (Intel Xeon).", "r²SCAN single point with force-theorem magnetic anisotropy, continued from the converged state (8 atoms, 512 k-points, 4,096-point k-mesh for the non-self-consistent bands, spin-polarised): 13 min on 4 vCPUs (Intel Xeon).", "Together these used 60 vCPU-minutes."]}}